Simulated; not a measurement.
{"formula": "Zr2N2Se", "space_group": "P6_3/mmc", "property": "point defect", "of": {"defect": "Zr vacancy"}, "method": {"name": "HSE06 supercell at one k-point, with the atoms held where r²SCAN left them after a search in PBEsol, and corrected for its size", "program": "VASP 6.6.1, with our DFT code for the band gap and the permittivities, and pydefect 0.10.1 for the correction"}, "notes": ["Charges from +2 to −4 were calculated, in a supercell of 70 atoms whose images lie 9.7 Å apart. There, at one mean-value k-point, away from Γ, VASP relaxed 36 defect structures with PBEsol, and then, with r²SCAN, the best at each charge that the defect held. A relaxation stops, often at its first step in the second functional, once it is predicted to gain under 4 meV more in the first or 8 meV in the second, and that gain is counted. One that runs out of steps may have up to 50 meV left. The size correction (after Kumagai and Oba) uses a static permittivity of 21 to 28 by axis.", "At a charge of −2 or above, the vacancy's holes can bond the anions around it in many ways. So further starting structures brought those anions together, or moved one towards the empty site. The most promising new structures, if any, were also relaxed in r²SCAN, and count where it finds them clearly lower. A still lower one isn't ruled out."], "caution": "Some of these results are doubtful; see the notes after them.", "structure": {"cell": {"a": 3.653, "c": 13.259}, "sites": [["Zr", "4f", "1/3", "2/3", 0.0982], ["N", "4f", "1/3", "2/3", 0.5658], ["Se", "2b", 0, 0, 0.25]], "relaxed_in": "r²SCAN", "starting_structure": "a calculated one from the Materials Project"}, "values": {"host_band_gap_eV": 1.16, "stable_charges": null, "transition_levels": [{"charges": "+2/0", "above_valence_band_eV": null, "below_conduction_band_eV": null}, {"charges": "0/-4", "above_valence_band_eV": null, "below_conduction_band_eV": null}]}, "ground_state": {"method": "r²SCAN", "program": "our DFT code", "energy_above_hull_meV_per_atom": 0, "magnetic_order": "none"}, "notes_on_the_results": {"notes": ["VASP then ran HSE06 on seven of the defect's structures and on the perfect cell, with the atoms held. Those are the states that were stable in r²SCAN or might become so, and the hybrid hasn't tested any other charge. The valence-band top is the perfect cell's highest level, moved by r²SCAN's step from its k-point to the true top, and the gap of 1.2 eV is HSE06's by our DFT code.", "As the Fermi level rises through the gap, the defect's charge seems to go from +2 to 0, then −4. (+2/0) isn't settled, and came out 0.53 eV above the valence-band top and 0.62 eV below the conduction-band bottom. It takes more than one electron at once (negative U), and there the charge +1 lies 0.58 eV higher by a hydrogen-like estimate. (0/−4) isn't settled: at a charge of −2, a further hole may well be held like the one before it, but this method can't show by how much. The charge of 0 may not be stable at all, since the state at a charge of −2 may lie lower.", "Counting from the valence-band top, the study from r²SCAN's energies, in the same gap, has (+2/0) at 0.45 eV; (0/−4) unsettled at 0.53 eV. Not all of that study's levels are settled.", "At a charge of −4, its 4 nearest N (at first 2.16 Å away) move about 0.2 Å outwards. At a charge of 0, one Se atom nearby moves 2.0 Å towards the site, and then has 2 N at 1.96 Å. At a charge of +2, one Se atom nearby moves 3.0 Å, into the empty site, and then has 3 N at 1.85 to 1.94 Å.", "These further numbers aren't settled. By HSE06's own states, at +2, 0, −1, −2, −3 and −4, (−2/−3) lies 0.13 eV inside the valence band, and (0/−4) lies 0.58 eV above the valence-band top.", "At a charge of +2 it has in effect become Se on Zr's site beside a vacancy of Se. No barrier to that change was calculated, so a plain vacancy may persist, with other levels. Only the nearest neighbours are listed, so longer bonds may be left out.", "The remaining notes are on the crystal's structure and ground state.", "Learned potentials relaxed some other structures of this formula and put them higher, and DFT didn't calculate them, so one may still be lower.", "At its size, the gap in r²SCAN is typically 20 to 40% too narrow, by our tests, and can be under half the real one."], "on_the_method": {"known_error": "This sort of defect wasn't checked systematically, but donors' levels deeper than 0.1 eV were 0.3 eV from measured ones on average, and anion vacancies' 0.5 eV."}}, "run_times": {"this_property": ["Our DFT code, r²SCAN single point (10 atoms, 98 k-points): 6 s on 4 vCPUs (Intel Xeon Platinum 8488C).", "Our DFT code, HSE06 single point with band energies (10 atoms, 128 k-points, bands at 1 k-point): 42 s on 16 vCPUs (Intel Xeon).", "Our DFT code, r²SCAN single point with band energies (10 atoms, 192 k-points, bands at 4 k-points): 6 s on 4 vCPUs (Intel Xeon).", "Our DFT code, r²SCAN DFPT Γ-point phonons, permittivity and Born charges with their ground state (10 atoms, 128 k-points, further k-points of its own for the field's response): 19 s on 16 vCPUs (AMD EPYC).", "pydefect, finite-size charge corrections, 47 runs: 2 to 4 s each on 4 vCPUs, summing to 2.1 min.", "Its runs, timed or not, include those on the perfect crystal, and the semilocal search for the defect's structures."]}}